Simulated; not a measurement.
{"formula": "BaY4Ag5", "space_group": "P4/mmm", "property": "optical response and colour of a metal", "method": {"name": "r²SCAN", "program": "dft", "known_error": "In our tests on 21 metals, its reflectance near 633 nm missed the measured one by 4 percentage points in the median, but by 19 to 28 in copper, TiN and AuAl₂, and in an earlier test by 38 in VN."}, "notes": ["The spectrum is that of independent particles, without local fields or spin–orbit coupling. The free electrons' damping isn't calculated, but taken as 0.1 eV. The transitions between bands are smeared by 0.1 eV, and their lifetimes, which would smooth peaks and dips, are left out.", "A reflectance is a flat surface's at normal incidence, and the colour is that of its mirror reflection in daylight. They and ε are means over polarisations. The film is free-standing and has that mean ε, and the sunlight is AM1.5G. The sphere is far smaller than the wavelength, and a value for a range is a mean over photon energy. The dip is the lowest clear local minimum from 390 to 750 nm, and its place is only rough.", "r²SCAN puts the filled d bands of Ag too high, so any transitions from them begin too low, in a true metal by some tenths of an eV.", "The lowest plasmon is taken as the first energy at which ε₁ rises through zero with an ε₂ under 2, or under 5 if that zero is sharp. The strongest peak of energy loss can lie far higher. Over 8 eV ε₁ often grazes zero, so the plasmon can be many eV wide, and another zero could have counted. Its energy hasn't been tested against measurement."], "structure": {"cell": {"a": 3.687, "c": 18.708}, "sites": [["Ba", "1a", 0, 0, 0], ["Y", "2g", 0, 0, 0.2135], ["Y", "2g", 0, 0, 0.405], ["Ag", "1d", 0.5, 0.5, 0.5], ["Ag", "2h", 0.5, 0.5, 0.1286], ["Ag", "2h", 0.5, 0.5, 0.3087]], "relaxed_in": "r²SCAN", "starting_structure": "a calculated one from the Alexandria database"}, "values": {"unscreened_plasma_energy_of_free_electrons_eV": 4.05, "least_unscreened_plasma_energy_over_polarisations_eV": 2.67, "polarisation_of_plasmon_and_onset": "across c", "lowest_plasmon_eV": 10.94, "interband_onset_eV": null, "reflectance_percent": {"450 nm": 39, "550 nm": 34, "633 nm": 41, "650 nm": 43}, "permittivity_at_633_nm": {"ε1": -1.6, "ε2": 6.1}, "dip_in_reflectance": {"wavelength_nm": 540, "reflectance_percent": 34}, "interband_ε2": {"0.5 eV": 88, "0.75 eV": 41, "1 eV": 19, "1.25 eV": 12, "1.5 eV": 5.7, "2 eV": 6.1, "3 eV": 6.7, "5 eV": 4.5}, "plasmonic_quality_−ε1/ε2_at_633_nm": 0.27, "colour_CIELAB": {"L*": 67, "a*": 6, "b*": -2, "C*": 6}, "sunlight_absorbed_by_an_opaque_piece_percent": 40, "daylight_through_a_10_nm_film_percent": 51, "width_of_hyperbolic_range_eV": 0.0, "absorption_of_a_small_sphere_in_water_um2_per_um3": {"400 to 700 nm": 30, "700 to 1350 nm": 9.3}, "mean_interband_ε2_from_800_to_2500_nm": 27}, "ground_state": {"method": "r²SCAN", "program": "dft", "energy_above_hull_meV_per_atom": 28, "magnetic_order": "none"}, "notes_on_the_results": {"notes": ["The free electrons' plasma energy is 4.05 eV (4.6 across c and 2.7 along c). The plasmon is given for light polarised across c, where the crystal conducts best. That polarisation's ε₁ first rises through zero at 2.21 eV, but with an ε₂ of 6.4 that is too damped to count as a plasmon. The lowest zero that is sharp, or has little loss, is the plasmon at 10.94 eV.", "Up to 8 eV, the mean ε₂ of the transitions between bands has local peaks of 8.4 at 2.6 eV and 6.5 at 5.8 eV. For light polarised across c, the ε₂ of the transitions between bands is already over 1 at 0.3 eV, the lowest energy that is looked at, so no onset is given. A clear window, in which it stays under 1 just above the plasmon, is looked for only where the plasmon lies under 5 eV.", "Between 0.5 and 5 eV, a small sphere of it in water absorbs with its most prominent peak at 4.96 eV, where its cross-section for each volume is 74 μm² per μm³ and ε is −0.51 + 4.8i for the polarisation that absorbs most. The sphere's plasmon needs ε₁ near −3.5 and a small ε₂.", "From 5.82 eV to 6.09 eV, ε₁ is negative for one polarisation and positive for another, and that is the widest of several such stretches. But to count as hyperbolic it has to be larger in size than ε₂ in both, and no such range is 0.05 eV wide. Within that stretch it comes nearest at 6.00 eV, where ε is −1.4 + 6.2i across c and 0.28 + 5.7i along c."]}, "run_times": {"this_property": ["r²SCAN single point with independent-particle optics (10 atoms, 288 k-points, 175 bands, k·p interpolation between the k-points): 2.6 min on 4 vCPUs (AMD EPYC)."]}}